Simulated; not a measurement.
{"formula": "Ca5Ga6", "space_group": "Cmmm", "property": "electric field gradients and quadrupole couplings", "method": {"name": "r²SCAN", "program": "dft", "known_error": "In our tests on 74 crystals, 83 quadrupole couplings of various elements lay typically 10% from the measured ones, and within 25% four times in five, though small ones can be far off."}, "notes": ["The gradients are for atoms at rest. Vzz is the tensor's principal value of largest size. A coupling is the size of eQVzz/h, for the isotope's tabulated quadrupole moment Q (Stone, IAEA, INDC(NDS)-0833, 2021). A site's number counts its element's sites in the structure's order."], "caution": "Some of these results are doubtful; see the notes after them.", "values": {"sites": {"Ca1": {"Vzz_1e21_V_per_m2": 0.11, "asymmetry": 0.93, "isotope": "43Ca", "quadrupole_coupling_size_MHz": 0.105, "highest_NQR_line_MHz": 0.02}, "Ca2": {"Vzz_1e21_V_per_m2": -0.47, "asymmetry": 0.81, "isotope": "43Ca", "quadrupole_coupling_size_MHz": 0.461, "highest_NQR_line_MHz": 0.092}, "Ca3": {"Vzz_1e21_V_per_m2": 0.57, "asymmetry": 0.85, "isotope": "43Ca", "quadrupole_coupling_size_MHz": 0.558, "highest_NQR_line_MHz": 0.11}, "Ga1": {"Vzz_1e21_V_per_m2": 3.85, "asymmetry": 0.91, "Vzz_axis": "along c", "isotope": "69Ga", "quadrupole_coupling_size_MHz": 15.9, "highest_NQR_line_MHz": 9.0}, "Ga2": {"Vzz_1e21_V_per_m2": 5.66, "asymmetry": 0.35, "Vzz_axis": "along c", "isotope": "69Ga", "quadrupole_coupling_size_MHz": 23.4, "highest_NQR_line_MHz": 11.9}, "Ga3": {"Vzz_1e21_V_per_m2": 4.45, "asymmetry": 0.42, "Vzz_axis": "along c", "isotope": "69Ga", "quadrupole_coupling_size_MHz": 18.4, "highest_NQR_line_MHz": 9.46}}}, "structure": {"cell": {"a": 4.273, "b": 29.808, "c": 4.373}, "sites": [["Ca", "2a", 0, 0, 0], ["Ca", "4i", 0, 0.3843, 0], ["Ca", "4j", 0, 0.1965, 0.5], ["Ga", "4i", 0, 0.2741, 0], ["Ga", "4j", 0, 0.0859, 0.5], ["Ga", "4j", 0, 0.4588, 0.5]], "relaxed_in": "r²SCAN", "starting_structure": "a calculated one from the Alexandria database"}, "ground_state": {"method": "r²SCAN", "program": "dft", "energy_above_hull_meV_per_atom": 8, "magnetic_order": "none"}, "notes_on_the_results": {"notes": ["By Löwdin's projections, Ga1's p orbital along the axis of Vzz holds 0.87 electrons, and the two across it 0.86 each on average; Ga2's p orbital along the axis of Vzz holds 0.84 electrons, and the two across it 0.88 each on average; Ga3's p orbital along the axis of Vzz holds 0.84 electrons, and the two across it 0.79 each on average. These counts move charge from anions to cations, so they compare only between sites with like neighbours, and to about 0.03 electron. In our tests an imbalance of under 0.2 electron followed the gradient poorly.", "At Ca1, Ca2 and Ca3, a coarser mesh of k-points may change the gradient by up to a quarter, or by 0.04 × 10²¹ V/m² where it is small.", "Where the asymmetry is near 1, Vzz's sign and axis say little."]}, "run_times": {"this_property": ["r²SCAN single point with electric field gradients, 2 runs (11 atoms): 10 s (495 k-points) and 14 s (720 k-points) on 16 vCPUs (AMD EPYC).", "r²SCAN single point (11 atoms, 324 k-points): 45 s on 16 vCPUs (AMD EPYC).", "Together these used 18 vCPU-minutes."]}}